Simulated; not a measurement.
{"formula": "Fr2LiMoBr6", "space_group": "Fm-3m", "property": "refractive index and optical absorption", "method": {"name": "r²SCAN+U+rVV10 by independent particles, moved to HSE06's gap, without excitons, local fields, phonons or spin–orbit coupling", "program": "dft", "known_error": "We have no test on magnets, and in our tests on 54 other crystals with direct gaps over 1.2 eV, it missed the refractive index measured below the gap by 3% on average."}, "notes": ["In a magnet one shift for all transitions is crude, and those within an ion's own shell, which colour many such crystals, are missing. Its magnetic order, with its orbitals, has less symmetry than the given structure, and so adds to any difference between polarisations. Domains, or warmth, would average that part out.", "Spin–orbit coupling, which is left out, may change the gap and this spectrum.", "The onsets share the error of HSE06's gap. In our one test on a magnet of a 4d or 5d metal HSE06's gap was about 2 eV wider than the measured one, and in 44 magnetic insulators of 3d metals it missed by 0.7 eV on average.", "The remaining notes are on the crystal's structure and ground state.", "Nearly all the compounds of Fr from which the hull is built are copies of like elements' compounds, so a missing competing phase is likelier than usual.", "r²SCAN+U+rVV10 can choose the wrong magnetic order, or give one to a crystal that really has none."], "caution": "Some of these results are doubtful; see the notes after them.", "values": {"refractive_index_at_long_wavelengths": 1.96, "electronic_permittivity": 3.85, "refractive_index_at_589_nm": 2.03, "abbe_number": 19, "onset_of_direct_absorption_at_1_per_μm_eV": 3.53, "onset_above_band_gap_eV": 0.55, "onset_of_direct_absorption_at_10_per_μm_eV": 3.92, "direct_absorption_at_589_nm_per_μm": 0, "efficiency_of_an_ideal_solar_cell_0.5_μm_thick_by_direct_absorption_percent": 1.2}, "structure": {"cell": {"a": 10.792}, "sites": [["Fr", "8c", 0.25, 0.25, 0.25], ["Li", "4a", 0, 0, 0], ["Mo", "4b", 0.5, 0.5, 0.5], ["Br", "24e", 0.2561, 0, 0]], "relaxed_in": "r²SCAN+U+rVV10 (U = 2.7 eV on Mo)", "starting_structure": "a guess, made by putting other elements into another crystal's structure, with its cell estimated from like compounds, by learned potentials and a fit to DFT's volumes"}, "ground_state": {"method": "r²SCAN+U+rVV10", "program": "dft", "energy_above_hull_meV_per_atom": 4, "magnetic_order": "antiferromagnetic"}, "notes_on_the_results": {"notes": ["Every transition is moved up by 0.19 eV, which makes the least direct gap 2.98 eV, as in HSE06. That is also its band gap.", "The transition across r²SCAN+U+rVV10's least direct gap is forbidden or nearly so: its Kane energy 2|p|²/m is under 0.01 eV. The first transition at that point whose mean Kane energy is 1 eV or more lies 0.84 eV higher.", "Direct absorption that is under 1 per μm, but can still matter in a thick piece, begins at the least direct gap of 2.98 eV.", "Some polarisation reaches 1 per μm at 3.52 eV, and at 3.65 eV all of them do, a spread of 0.12 eV.", "Up to 10 eV, the mean ε₂, smoothed by 0.1 eV, has 5 peaks, of which the lowest in energy and the most prominent are 2.2 at 4.1 eV, 4.7 at 5.5 eV, 2.7 at 6.5 eV and 4.5 at 9.4 eV.", "Sunlight (AM1.5G) offers 2.0 mA/cm² above the band gap of 2.98 eV, of which a film 500 nm thick on a mirror, with no reflection at its front, absorbs 0.5. With only the radiative loss of a perfect absorber with that gap, a film's efficiency would be 1.2%.", "The order of its spins splits polarisations that the given structure makes alike, so the spread of the onsets is unsure, and the birefringence may owe something to that order.", "The remaining notes are on the crystal's structure and ground state.", "The gap in r²SCAN+U+rVV10 may be too narrow, but a U on Mo or W can also open a gap in a crystal that is really a metal."]}, "run_times": {"this_property": ["HSE06 single point with band energies (20 atoms, 8 k-points, bands at 1 k-point, spin-polarised): 25 s on 32 vCPUs (Intel Xeon).", "PBEsol+U single point (20 atoms, 4 k-points, spin-polarised): 22 s on 4 vCPUs (Intel Xeon).", "HSE06 single point (20 atoms, 8 k-points, spin-polarised): 23 s on 32 vCPUs (Intel Xeon).", "r²SCAN+U+rVV10 single point with independent-particle optics, 2 runs (20 atoms, 64 k-points, spin-polarised): 76 s (1 k-point for the optics, 55 empty bands) and 19 min (119 empty bands, k·p interpolation between the k-points) on 16 vCPUs (Intel Xeon).", "Together these used 5.8 vCPU-hours."]}}